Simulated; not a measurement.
{"formula": "YZr8", "space_group": "I4/mmm", "property": "Bader charges", "method": {"name": "r²SCAN, with Bader's analysis of the density", "program": "our DFT code", "known_error": "In our tests on over 100 crystals, our DFT code's and VASP's mean charges of an element differed by 0.01 e in the median, and by about 0.3 e at most, in perchlorates, where our DFT code's match a calculation with all the electrons."}, "notes": ["Sites are numbered by element in the order of the structure's list, and are given only where an element's atoms differ by 0.05 e or more.", "A Bader charge is not an oxidation state: in a salt it's usually smaller, and in an alloy it also counts how the atoms share the space.", "Our own script averages the atoms' charges, and gives any maximum of the density on a bond between two like atoms of a non-metal or metalloid to those atoms.", "Electrons between the atoms, as in an electride, count as an atom's unless the density has a maximum there."], "structure": {"cell": {"a": 9.768, "c": 4.556}, "sites": [["Y", "2a", 0, 0, 0], ["Zr", "8h", 0.3279, 0.3279, 0], ["Zr", "8i", 0.3371, 0, 0]], "relaxed_in": "r²SCAN", "starting_structure": "a calculated one from the Alexandria database"}, "values": {"mean_charges_e": {"Y": 1.0, "Zr": -0.12}, "charges_of_unlike_sites_e": {"Zr1": -0.25, "Zr2": 0.01}, "mean_basin_volumes_Å3": {"Y": 18.7, "Zr": 24.8}, "electrons_outside_the_atoms_per_formula_unit": 0.04}, "ground_state": {"method": "r²SCAN", "program": "our DFT code", "energy_above_hull_meV_per_atom": 113, "magnetic_order": "none"}, "notes_on_the_results": {"notes": ["The density has maxima away from the nuclei, whose 0.04 electrons per formula unit belong to no atom."]}, "run_times": {"this_property": ["Our DFT code, r²SCAN single point with Bader charges (9 atoms, 375 k-points): 42 s on 4 vCPUs (AMD EPYC)."]}}